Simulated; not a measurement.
{"formula": "Rb2Y2SeS3", "space_group": "P3m1", "property": "effective masses", "method": {"name": "r²SCAN+rVV10 without spin–orbit coupling or phonons, as the bare bands' conductivity masses, averaged over each edge's carriers at 300 K", "program": "The DFT code and BoltzTraP2 26.3.1", "known_error": "In our tests against HSE06 with spin–orbit coupling, r²SCAN's mean masses were 8% off for the electrons of 12 semiconductors and 13% off for the holes of nine, which were mostly too light."}, "notes": ["A carrier's mass is the harmonic mean over directions.", "The distance to the next band is the least at one k-point, among the states within 0.1 eV of the edge.", "Spin–orbit coupling splits a degenerate valence top, and can make the holes' density-of-states mass lighter.", "Values are capped at 50 mₑ. A heavier mass is only rough, and the interpolation's noise can make it far too light.", "The remaining notes are on the crystal's structure and ground state.", "The gap in r²SCAN+rVV10 is typically 20 to 30% too narrow, by our tests."], "structure": {"cell": {"a": 4.078, "c": 15.388}, "sites": [["Rb", "1a", 0, 0, 0], ["Rb", "1b", "1/3", "2/3", 0.4923], ["Y", "1c", "2/3", "1/3", 0.246], ["Y", "1c", "2/3", "1/3", 0.7541], ["Se", "1a", 0, 0, 0.6489], ["S", "1a", 0, 0, 0.3411], ["S", "1b", "1/3", "2/3", 0.1507], ["S", "1b", "1/3", "2/3", 0.8486]], "relaxed_in": "r²SCAN+rVV10", "starting_structure": "a calculated one from the Open Quantum Materials Database"}, "values": {"electron_mass_mₑ": 0.58, "electron_masses_by_direction_mₑ": {"in the ab plane": 0.54, "along c": 0.69}, "electron_density_of_states_mass_mₑ": 1.4, "effective_density_of_conduction_states_at_300_K_per_cm3": 4e+19, "conduction_bottom_at": "M", "distance_to_the_next_conduction_band_eV": 0.23, "hole_mass_mₑ": 0.98, "hole_masses_by_direction_mₑ": {"in the ab plane": 0.65, "along c": "over 50"}, "hole_density_of_states_mass_mₑ": 2.3, "effective_density_of_valence_states_at_300_K_per_cm3": 8.9e+19, "valence_top_at": "Γ", "distance_to_the_next_valence_band_eV": 0.0}, "ground_state": {"method": "r²SCAN+rVV10", "program": "dft", "energy_above_hull_meV_per_atom": 5, "magnetic_order": "none"}, "notes_on_the_results": {"notes": ["Holes, whose edge lies at Γ: 0.65 mₑ in the ab plane and 58000 along c, with a harmonic mean of 0.98. Their density-of-states mass, with all bands and valleys, is 2.33 mₑ. Two bands meet at the edge, to within 5 meV."]}, "run_times": {"this_property": ["r²SCAN+rVV10 single point with band energies, 3 runs (8 atoms, 72 k-points): from 8 s (bands at 1 k-point) to 13 s (bands at 36 k-points) on 4 vCPUs (Intel Xeon), summing to 30 s.", "r²SCAN+rVV10 single point with band energies, 4 runs (8 atoms, 72 k-points): from 8 s (bands at 148 k-points) to 17 s (bands at 320 k-points) on 16 vCPUs (Intel Xeon), summing to 47 s.", "BoltzTraP2, band interpolation and Boltzmann transport (8 atoms, 7 bands, 396 irreducible k-points): 36 s on 4 vCPUs (AMD EPYC).", "Together these used 17 vCPU-minutes."]}}